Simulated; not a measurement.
{"material": "Fm-3m NiSi₂(110) on Pm-3m ZrRh₃(110)", "family": "joints between two conductors", "design": {"substrate": "ZrRh3", "film": "NiSi2", "fit": 1}, "method": "One abrupt interface between two stoichiometric slabs in vacuum, at 0 K, with the film strained to the substrate. Indices are on the axes of each space group's standard setting. Each crystal was relaxed beforehand in r²SCAN+rVV10 in VASP. The learned potential PET-MAD ranked its faces and endings, and with D3 chose the arrangement, and but for magnetic metals and some other magnets set the film's thinning and inner displacements and each slab's far face, which DFT holds as they are. r²SCAN+rVV10 in our DFT code (PAW, 480 eV, dipole correction) relaxed up to 6 Å on each side of the interface, and the same atoms of each slab alone, for up to three pairs of endings. The values are those of the pair with the highest work of separation less the cost of its two cuts, which is the potential's less what the bare slabs gain in DFT.", "check_against_measurements": {"summary": "The works were compared with published values for 30 pairs. The 6 pairs of solid elements, whose values rest on estimated surface energies, were 0.27 J/m² off (root mean square), but the 24 of a metal on a carbide, nitride or boride, mostly measured as liquid drops and then raised by 28% (the median by which the solid metals' calculated surface energies exceed their liquids' measured surface tensions), were 1.3 J/m² too high on average, and their differences hardly beat predicting none (1.15 against 1.26 J/m²). The work functions of 41 faces, nearly all of elements, were 0.31 eV off, and 0.11 eV too low on average. Works between other compounds, and the distance, are unchecked. About a fifth of the library was added after this comparison: most of its magnets, ordered alloys and semimetals, every crystal of over 24 atoms, and those with Pr, Nd or a noble gas.", "properties": {"work of separation": {"bar": "missed, with an error in a change of 1.18 J/m², against a bar of 0.45 and 1.44 for predicting no change", "least_change_taken_as_resolved": "1.45 J/m²"}, "contact potential": {"bar": "missed, with an error in a change of 0.41 eV, against a bar of 0.30 and 0.82 for predicting no change", "least_change_taken_as_resolved": "0.45 eV"}}}, "warnings": ["Nothing tests how far the two crystals would react in time, or whether this interface could be grown. Other faces, endings or oxygen contents can give very different values."], "substrate": {"formula": "ZrRh3", "space_group": "Pm-3m", "lattice_lengths_A": [3.922, 3.922, 3.922], "face": "(110)", "cells_in_the_ending": 1, "outer_planes_before_relaxing": "Rh₂, ZrRh at 1.4 Å, Rh₂ at 2.8 Å", "on_the_relaxed_bare_face": "each element's outermost atom lies at a depth of 0.0 Å for Rh and 1.2 Å for Zr", "bare_work_function_eV": 4.46}, "film": {"formula": "NiSi2", "space_group": "Fm-3m", "lattice_lengths_A": [5.375, 5.375, 5.375], "face": "(110)", "cells_in_the_ending": 1, "outer_planes_before_relaxing": "NiSi₂, NiSi₂ at 1.9 Å", "on_the_relaxed_bare_face": "each element's outermost atom lies at a depth of 0.0 Å for Si and 0.1 Å for Ni", "note": "The lattice lengths are the unstrained crystal's, and the bare levels the strained film's.", "bare_work_function_eV": 4.87}, "fit": "1 cell of NiSi₂(110) on 1 of ZrRh₃(110), with [1-10] along [001], in 21.8 Å² and 41 atoms; the film is strained by +3.2% and +3.2% in the plane and −2.0% along its normal", "values": {"work_of_separation_J_per_m2": 4.58, "shortest_distance_across_A": 2.31, "contact_potential_eV": 0.41}, "standard_errors": {}, "definitions": {"work_of_separation_J_per_m2": "The energy to part the interface into two relaxed slabs, with the film still strained.", "shortest_distance_across_A": "The shortest distance between an atom of the substrate and one of the film.", "contact_potential_eV": "The film's work function less the substrate's, on the bare faces that join."}, "search": ["the learned potential PET-MAD, with D3's dispersion, relaxed 32 placings of 2 pairs of endings, and has a work of separation of 4.74 J/m² for this one", "ZrRh₃ ends, before relaxing and in one cell of its face, in Rh₂, ZrRh at 1.4 Å, Rh₂ at 2.8 Å", "NiSi₂ ends, before relaxing and in one cell of its face, in NiSi₂, NiSi₂ at 1.9 Å"], "other_endings": ["in the same DFT with ZrRh₃ ending in ZrRh, Rh₂ at 1.4 Å, ZrRh at 2.8 Å, which ranks 1.09 J/m² behind: contact potential +0.94 eV and work of separation 3.48 J/m², with a bare work function of 3.93 eV for ZrRh₃ and Si–Rh nearest across (its joined cell's furthest atom, of Si, moved 1.10 Å)"], "bonding": "shortest distance across 2.31 Å (Si–Rh, the film's atom first); contacts within 1.17 times their covalent radii and 0.7 Å of both atoms' shortest: Si–Rh 18.4 per nm² at 2.31–2.34 Å, Ni–Rh 9.2 per nm² at 2.75 Å", "structure": {"cell_A": [[3.922, 0.0, 0.0], [0.0, 5.546, 0.0], [0.0, 0.0, 38.4]], "symbols": "Zr Rh Rh Rh Zr Rh Rh Rh Zr Rh Rh Rh Zr Rh Rh Rh Zr Rh Rh Rh Ni Si Si Ni Si Si Ni Si Si Ni Si Si Ni Si Si Ni Si Si Ni Si Si", "substrate_atoms": 20, "positions_from_the_learned_potential_A": [[0.0, 2.77, 6.64], [0.0, 5.54, 6.57], [1.96, 4.16, 7.82], [1.96, 1.38, 7.82], [3.92, 0.0, 9.25], [0.0, 2.77, 9.23], [1.96, 1.39, 10.63], [1.96, 4.16, 10.63], [0.0, 2.77, 12.0], [0.0, 0.0, 12.0], [1.96, 4.16, 13.39], [1.96, 1.39, 13.39], [0.0, 5.54, 14.8], [0.0, 2.77, 14.78], [1.96, 1.39, 16.13], [1.96, 4.15, 16.15], [0.0, 2.76, 17.56], [0.0, 5.53, 17.55], [1.96, 4.21, 18.88], [1.96, 1.33, 18.85], [0.0, 4.2, 31.7], [1.96, 2.77, 31.83], [1.96, 0.09, 31.83], [1.96, 1.43, 29.83], [0.0, 0.1, 29.98], [3.92, 2.76, 29.98], [3.92, 4.2, 28.09], [1.96, 2.88, 28.08], [1.96, 5.52, 28.08], [1.96, 1.42, 26.24], [3.92, 0.08, 26.24], [3.92, 2.77, 26.25], [3.92, 4.2, 24.4], [1.96, 2.87, 24.41], [1.96, 5.52, 24.41], [1.96, 1.43, 22.63], [0.0, 0.07, 22.53], [0.0, 2.78, 22.52], [0.0, 4.19, 20.78], [1.96, 2.74, 20.68], [1.96, 0.04, 20.77]], "relaxed_positions_A": [[0.0, 2.77, 6.64], [0.0, 5.54, 6.57], [1.96, 4.16, 7.82], [1.96, 1.38, 7.82], [3.92, 0.0, 9.25], [0.0, 2.77, 9.23], [1.96, 1.39, 10.63], [1.96, 4.16, 10.63], [0.0, 2.77, 12.0], [0.0, 0.0, 12.0], [1.96, 4.16, 13.39], [1.96, 1.39, 13.39], [0.0, 5.54, 14.79], [0.0, 2.78, 14.77], [1.96, 1.4, 16.12], [1.96, 4.15, 16.16], [-0.0, 2.77, 17.53], [0.0, 5.54, 17.57], [1.96, 4.22, 18.88], [1.96, 1.36, 18.84], [0.01, 4.18, 31.76], [1.97, 2.74, 31.89], [1.97, 0.07, 31.88], [1.96, 1.4, 29.88], [0.0, 0.08, 30.04], [3.93, 2.73, 30.04], [3.92, 4.18, 28.15], [1.96, 2.85, 28.13], [1.96, 5.5, 28.14], [1.96, 1.4, 26.3], [3.92, 0.05, 26.3], [3.92, 2.75, 26.3], [3.92, 4.17, 24.45], [1.96, 2.83, 24.44], [1.96, 5.51, 24.45], [1.96, 1.4, 22.66], [-0.0, 0.02, 22.54], [-0.0, 2.75, 22.55], [0.0, 4.13, 20.8], [1.96, 2.74, 20.69], [1.96, 0.04, 20.77]], "largest_force_eV_per_A": 0.012}, "run_times": ["structure search with the learned potential PET-MAD and D3 (41 atoms): 120 s on 16 vCPUs (AMD EPYC).", "r²SCAN+rVV10 relaxation of a slab in our DFT code, 5 runs (20 to 41 atoms): 19 to 86 s each on 16 vCPUs (AMD EPYC).", "r²SCAN+rVV10 single point of a slab in our DFT code, 5 runs (20 to 41 atoms): 13 to 62 s each on 16 vCPUs (AMD EPYC, Intel Xeon)."]}